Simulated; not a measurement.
{"formula": "SrGa5", "space_group": "I4/mmm", "property": "optical response and colour of a metal", "method": {"name": "r²SCAN", "program": "dft", "known_error": "In our tests on 21 metals, its reflectance near 633 nm missed the measured one by 4 percentage points in the median, but by 19 to 28 in copper, TiN and AuAl₂, and in an earlier test by 38 in VN."}, "notes": ["The spectrum is that of independent particles, without local fields or spin–orbit coupling. The free electrons' damping isn't calculated, but taken as 0.1 eV. The transitions between bands are smeared by 0.1 eV, and their lifetimes, which would smooth peaks and dips, are left out.", "A reflectance is a flat surface's at normal incidence, and the colour is that of its mirror reflection in daylight. They and ε are means over polarisations. The film is free-standing and has that mean ε, and the sunlight is AM1.5G. The sphere is far smaller than the wavelength, and a value for a range is a mean over photon energy. The dip is the lowest clear local minimum from 390 to 750 nm, and its place is only rough.", "The lowest plasmon is taken as the first energy at which ε₁ rises through zero with an ε₂ under 2, or under 5 if that zero is sharp. The strongest peak of energy loss can lie far higher. Over 8 eV ε₁ often grazes zero, so the plasmon can be many eV wide, and another zero could have counted. Its energy hasn't been tested against measurement."], "values": {"unscreened_plasma_energy_of_free_electrons_eV": 4.95, "least_unscreened_plasma_energy_over_polarisations_eV": 1.46, "polarisation_of_plasmon_and_onset": "across c", "lowest_plasmon_eV": 13.04, "interband_onset_eV": null, "reflectance_percent": {"450 nm": 58, "550 nm": 60, "633 nm": 60, "650 nm": 60}, "permittivity_at_633_nm": {"ε1": -1.5, "ε2": 26}, "dip_in_reflectance": {"wavelength_nm": 470, "reflectance_percent": 57}, "interband_ε2": {"0.5 eV": 23, "0.75 eV": 25, "1 eV": 30, "1.25 eV": 37, "1.5 eV": 31, "2 eV": 25, "3 eV": 23, "5 eV": 5.3}, "plasmonic_quality_−ε1/ε2_at_633_nm": 0.06, "colour_CIELAB": {"L*": 82, "a*": 1, "b*": 1, "C*": 1}, "sunlight_absorbed_by_an_opaque_piece_percent": 37, "daylight_through_a_10_nm_film_percent": 18, "width_of_hyperbolic_range_eV": 0.47, "absorption_of_a_small_sphere_in_water_um2_per_um3": {"400 to 700 nm": 11, "700 to 1350 nm": 4.0}, "mean_interband_ε2_from_800_to_2500_nm": 30}, "structure": {"cell": {"a": 4.398, "c": 26.071}, "sites": [["Sr", "4e", 0, 0, 0.1497], ["Ga", "4d", 0, 0.5, 0.25], ["Ga", "4e", 0, 0, 0.3042], ["Ga", "4e", 0, 0, 0.4014], ["Ga", "8g", 0, 0.5, 0.047]], "relaxed_in": "r²SCAN", "starting_structure": "a guess, made by putting other elements into another crystal's structure, and relaxing or resizing it with learned potentials"}, "ground_state": {"method": "r²SCAN", "program": "dft", "energy_above_hull_meV_per_atom": 24, "magnetic_order": "none"}, "notes_on_the_results": {"notes": ["The free electrons' plasma energy is 4.95 eV (6.0 across c and 1.5 along c). The plasmon is given for light polarised across c, where the crystal conducts best. With the transitions between bands, the lowest plasmon lies at 13.04 eV, where that polarisation's ε₁ rises through zero and ε₂, with the free electrons' part, is 0.18.", "Up to 8 eV, the mean ε₂ of the transitions between bands has a local peak of 39 at 1.3 eV. For light polarised across c, the ε₂ of the transitions between bands is already over 1 at 0.3 eV, the lowest energy that is looked at, so no onset is given. A clear window, in which it stays under 1 just above the plasmon, is looked for only where the plasmon lies under 5 eV.", "At 633 nm, by axis, ε is −7.5 + 26i across c and 11 + 24i along c. Depending on the polarisation, it reflects 64% across c and 52% along c, a contrast of 12 points.", "The absorption of a small sphere of it in water has no strong, clear peak between 0.5 and 5 eV, but rises to 80 μm² per μm³ by 5 eV. The sphere's plasmon needs ε₁ near −3.5 and a small ε₂.", "From 0.3 eV, the lowest energy that is looked at, to 0.77 eV the crystal is hyperbolic: ε₁ is negative for one polarisation and positive for another, and in both larger in size than ε₂. The loss matters least at 0.50 eV, where ε is −115 + 53i across c and 40 + 20i along c. Its upper end is set by the negative ε₁, and just beyond it ε is −30 + 31i across c."]}, "run_times": {"this_property": ["r²SCAN single point with independent-particle optics (12 atoms, 256 k-points, 128-point k-mesh for the optics, 158 bands, k·p interpolation between the k-points): 2.0 min on 4 vCPUs (AMD EPYC)."]}}